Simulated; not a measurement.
{"formula": "Rb3AuH4", "space_group": "Pmmn", "property": "effective masses", "method": {"name": "r²SCAN without spin–orbit coupling or phonons, as the bare bands' conductivity masses, averaged over each edge's carriers at 300 K", "program": "The DFT code and BoltzTraP2 26.3.1", "known_error": "In our tests against HSE06 with spin–orbit coupling, r²SCAN's mean masses were 8% off for the electrons of 12 semiconductors and 13% off for the holes of nine, which were mostly too light."}, "notes": ["A carrier's mass is the harmonic mean over directions.", "The distance to the next band is the least at one k-point, among the states within 0.1 eV of the edge.", "Spin–orbit coupling on its heavy atoms can change the masses markedly.", "Coordinates of k are in the reciprocal axes of the conventional cell.", "The remaining notes are on the crystal's structure and ground state.", "The gap in r²SCAN is typically 20 to 30% too narrow, by our tests."], "structure": {"origin_choice": 2, "cell": {"a": 6.034, "b": 9.015, "c": 6.187}, "sites": [["Rb", "2a", 0.25, 0.25, 0.1383], ["Rb", "4e", 0.25, -0.0012, 0.6884], ["Au", "2b", 0.25, 0.75, 0.2476], ["H", "4e", 0.25, 0.5706, 0.1623], ["H", "4f", 0.5221, 0.25, 0.5443]], "relaxed_in": "r²SCAN", "starting_structure": "a calculated one from the Alexandria database"}, "values": {"electron_mass_mₑ": 0.47, "electron_masses_by_direction_mₑ": {"along b": 0.35, "along c": 0.51, "along a": 0.62}, "electron_density_of_states_mass_mₑ": 0.74, "effective_density_of_conduction_states_at_300_K_per_cm3": 1.6e+19, "conduction_bottom_at": "near k = (0, 0, 0.2)", "distance_to_the_next_conduction_band_eV": 0.59, "hole_mass_mₑ": 1.6, "hole_masses_by_direction_mₑ": {"along a": 0.83, "along c": 2.7, "along b": 2.9}, "hole_density_of_states_mass_mₑ": 1.7, "effective_density_of_valence_states_at_300_K_per_cm3": 5.7e+19, "valence_top_at": "Γ", "distance_to_the_next_valence_band_eV": 0.08}, "ground_state": {"method": "r²SCAN", "program": "dft", "energy_above_hull_meV_per_atom": 34, "magnetic_order": "none"}, "run_times": {"this_property": ["r²SCAN single point with band energies, 6 runs (16 atoms, 36 k-points): from 6 s (bands at 36 k-points) to 24 s (bands at 247 k-points) on 16 vCPUs (Intel Xeon), summing to 1.7 min.", "BoltzTraP2, band interpolation and Boltzmann transport (16 atoms, 6 bands, 648 irreducible k-points): 12 s on 4 vCPUs (AMD EPYC).", "Together these used 28 vCPU-minutes."]}}